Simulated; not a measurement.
{"formula": "K3Pa2UN6", "space_group": "C2/m", "property": "relaxed structure and formation energy", "method": {"name": "r²SCAN", "program": "dft", "known_error": "On compounds of Pa to Cm in our tests, with or without rVV10, it missed over 50 measured formation enthalpies by 0.07 to 0.08 eV per atom and 147 volumes by 2.2% on average. Its competing phases and elements may have used any of our builds. Put on one zero, their energies agreed within 0.13 meV per atom in nine of ten, but about one magnetic run in fifty ended in another state."}, "notes": ["A learned potential took the relaxation's first steps, and DFT finished it. No distortion of lower symmetry was looked for, except any that an order of spins or orbitals brings, so the crystal may be unstable against one.", "The values with spin–orbit coupling rest on a further run, with no atom moved and the spins started along c. All the others leave it out. With Pa to Cm we haven't tested the coupling's effect on the formation energy against measurement, and it can differ much between functionals and between programs.", "The hull is built from a list of measured and predicted phases of these elements, in the same method. Most of those were relaxed by a learned potential and then loosely by DFT, which in a few left the potential's cell as it was.", "In our tests the cohesive energies of Th to Cm missed by up to 1 eV per atom.", "A label such as K1 counts that element's sites, in the structure's order.", "The formation energy is relative to bcc K, tetragonal Pa, α-U and N₂ molecules.", "Our list of phases has no other structure of this formula, so none was compared.", "Few compounds of Pa have been made, so a missing competing phase is likelier than usual.", "A partly filled 5f shell has several states in r²SCAN, and a calculation can end in one that is up to 0.1 eV per atom above the lowest, with another gap and another ranking of the magnetic orders. In our tests against measurement, r²SCAN bound U₂N₃ too strongly, by 0.12 to 0.15 eV per atom, though it had UN's formation energy right.", "The moments on uranium are the spins alone, without the orbital moment, which opposes the spin and is usually as large or larger. The real moments on uranium, and their order, may be quite different, or they may vanish.", "Protactinium and uranium have no stable isotopes, so this crystal is radioactive.", "Its gap is called direct or indirect in the zone of the magnetic cell, which is twice as large as the crystal's primitive cell and folds its bands. r²SCAN puts the filled 5f levels of uranium too high and the empty ones too low, so the real gap may be much wider than r²SCAN's.", "With spin–orbit coupling a gap in r²SCAN is usually too narrow, so it needn't be nearer the real one than the gap without.", "r²SCAN can choose the wrong magnetic order, or give one to a crystal that really has none."], "caution": "Some of these results are doubtful; see the notes after them.", "structure": {"cell": {"a": 6.201, "b": 10.741, "c": 6.705, "beta": 107.95}, "sites": [["K", "2a", 0, 0, 0], ["K", "4g", 0, 0.335, 0], ["Pa", "4h", 0, 0.1667, 0.5], ["U", "2d", 0, 0.5, 0.5], ["N", "4i", 0.2234, 0, 0.6606], ["N", "8j", 0.2187, 0.3349, 0.6609]], "relaxed_in": "r²SCAN", "before_relaxation": {"source": "a calculated one from the Alexandria database", "space_group": "C2/m", "cell": {"a": 6.221, "b": 10.775, "c": 6.753, "beta": 107.88}, "sites": [["K", "2a", 0, 0, 0], ["K", "4g", 0, 0.335, 0], ["Pa", "4h", 0, 0.1667, 0.5], ["U", "2d", 0, 0.5, 0.5], ["N", "4i", 0.224, 0, 0.6584], ["N", "8j", 0.2174, 0.3355, 0.6588]]}}, "values": {"formation_energy_eV_per_atom": -1.355, "energy_above_hull_meV_per_atom": 0, "cohesive_energy_eV_per_atom": 5.48, "band_gap_eV": 1.22, "gap_is_direct": false, "least_direct_gap_eV": 1.27, "density_g_per_cm3": 7.05, "volume_Å3_per_atom": 17.7, "magnetic_order": "antiferromagnetic", "kind_of_order_is_decided_in_this_method": false, "net_moment_μB_per_formula_unit": 0.0, "formation_energy_with_spin_orbit_eV_per_atom": -1.383, "band_gap_with_spin_orbit_eV": 0.96, "dimensions_of_bonding": 3, "is_polar": false, "nearest_neighbours_Å": {"U–N": 2.29, "Pa–N": 2.32, "K–N": 2.98}, "neighbours": {"K1": "6 N (4 at 2.99 and 2 at 3.01 Å)", "K2": "6 N (4 at 2.98 and 2 at 3.02 Å)", "Pa": "6 N at 2.32 Å, 3 Pa at 3.58 Å and 3 U at 3.58 Å [PaN₆ octahedron, angles 77 to 102°]", "U": "6 N at 2.29 Å and 6 Pa at 3.58 Å [UN₆ octahedron, angles 79 to 101°]", "N1": "1 U at 2.29 Å, 2 Pa at 2.32 Å and 3 K (2 at 2.98 and 1 at 3.01 Å)", "N2": "1 U at 2.29 Å, 2 Pa at 2.32 Å and 3 K (1 at 2.98, 1 at 2.99 and 1 at 3.02 Å)"}, "shortest_distances_of_other_pairs_Å": {"K–K": 3.54, "K–U": 3.79, "K–Pa": 3.8}, "lowest_mixture_of_other_formulas": [{"formula": "KPaN2", "space_group": "R-3m", "share_of_atoms": 0.667, "formation_energy_eV_per_atom": -1.409, "structure_is_from": "Alexandria"}, {"formula": "KUN2", "space_group": "R-3m", "share_of_atoms": 0.333, "formation_energy_eV_per_atom": -1.244, "structure_is_from": "our own calculations"}], "energy_above_that_mixture_meV_per_atom": -1}, "notes_on_the_results": {"notes": ["Through its 6 N, Pa shares edges with 3 Pa and 3 U. Through its 6 N, U shares edges with 6 Pa. That count leaves out K.", "The magnetic order is undecided, since the lowest states are too close to rank with confidence.", "The gap depends on the order: in r²SCAN and on the same k-points, another state, with a net moment of 1.0 μB per formula unit, has a gap that is 0.11 eV narrower."]}, "run_times": {"relaxation_and_ground_state": ["The learned potential PET-OMat, first guess at the structure, which DFT may not use (12 atoms): 10 s on 4 vCPUs (AMD EPYC).", "r²SCAN single point, 7 runs: from 13 s (12 atoms, 45 k-points, light settings) to 51 s (24 atoms, 24 k-points, spin-polarised, light settings) on 4 vCPUs (Intel Xeon), summing to 2.6 min.", "r²SCAN single point, 6 runs (spin-polarised): from 8 s (24 atoms, 32 k-points, light settings) to 27 s (24 atoms, 96 k-points) on 16 vCPUs, summing to 1.7 min.", "r²SCAN relaxation (12 atoms, 45 k-points, spin-polarised, 7 steps): 71 s on 16 vCPUs (Intel Xeon).", "r²SCAN single point with band energies, 3 runs (24 atoms, spin-polarised): from 11 s (16 k-points, bands at 12 k-points) to 68 s (96 k-points, bands at 60 k-points) on 16 vCPUs (Intel Xeon), summing to 2.3 min.", "r²SCAN+SOC single point with band energies, 2 runs (24 atoms, 16 k-points): 32 s (with a search for the band edges over many further k-points) and 63 s (bands at 12 k-points) on 16 vCPUs.", "Together these used 2.0 vCPU-hours."]}}